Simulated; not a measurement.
{"formula": "Rb3Ge2Br7", "space_group": "P2_1/c", "property": "effective masses", "method": {"name": "r²SCAN+rVV10 without spin–orbit coupling or phonons, as the bare bands' conductivity masses, averaged over each edge's carriers at 300 K", "program": "The DFT code and BoltzTraP2 26.3.1", "known_error": "We have no test on bands as narrow as its holes', whose masses depend strongly on the functional, and whose real carriers often hop as small polarons, while in our tests the electrons' masses of 12 semiconductors were 8% off HSE06's."}, "notes": ["A carrier's mass is the harmonic mean over directions.", "The distance to the next band is the least at one k-point, among the states within 0.1 eV of the edge.", "Coordinates of k are in the reciprocal axes of the conventional cell.", "The remaining notes are on the crystal's structure and ground state.", "The gap of a halide in r²SCAN+rVV10 is typically 25 to 35% too narrow, by our tests."], "values": {"electron_mass_mₑ": 0.85, "electron_masses_by_direction_mₑ": {"at 8° from [101]": 0.35, "at 22° from a": 1.8, "along b": 7.9}, "electron_density_of_states_mass_mₑ": 2.9, "effective_density_of_conduction_states_at_300_K_per_cm3": 1.3e+20, "conduction_bottom_at": "zone-boundary point k = (0, 0.5, 0.5)", "distance_to_the_next_conduction_band_eV": 0.0, "hole_mass_mₑ": 3.5, "hole_masses_by_direction_mₑ": {"at 4° from a": 2.8, "at 4° from the normal to the ab plane": 3.9, "along b": 4.1}, "hole_density_of_states_mass_mₑ": 4.3, "effective_density_of_valence_states_at_300_K_per_cm3": 2.2e+20, "valence_top_at": "near k = (0.35, 0, −0.24)", "distance_to_the_next_valence_band_eV": 0.0}, "structure": {"cell": {"a": 9.965, "b": 12.609, "c": 13.091, "beta": 101.09}, "sites": [["Rb", "4e", 0.0507, 0.1773, 0.4667], ["Rb", "4e", 0.2796, 0.6828, 0.3615], ["Rb", "4e", 0.3868, 0.1932, 0.8119], ["Ge", "4e", 0.1766, 0.0081, 0.1461], ["Ge", "4e", 0.3602, 0.5454, 0.0717], ["Br", "4e", 0.0831, 0.1888, 0.2004], ["Br", "4e", 0.1623, 0.0585, 0.9557], ["Br", "4e", 0.1774, 0.006, 0.6731], ["Br", "4e", 0.1985, 0.5565, 0.8981], ["Br", "4e", 0.2748, 0.7264, 0.614], ["Br", "4e", 0.412, 0.1624, 0.5473], ["Br", "4e", 0.4296, 0.0558, 0.1955]], "relaxed_in": "r²SCAN+rVV10", "starting_structure": "a measured one from the Crystallography Open Database"}, "ground_state": {"method": "r²SCAN+rVV10", "program": "dft", "energy_above_hull_meV_per_atom": 0, "magnetic_order": "none"}, "notes_on_the_results": {"notes": ["Two bands meet at the conduction bottom, to within 5 meV."]}, "run_times": {"this_property": ["r²SCAN+rVV10 single point with band energies, 7 runs (48 atoms, 12 k-points): from 16 s (bands at 1 k-point) to 5.5 min (bands at 320 k-points) on 16 vCPUs (AMD EPYC), summing to 20 min.", "BoltzTraP2, band interpolation and Boltzmann transport (48 atoms, 11 bands, 628 irreducible k-points): 6 s on 4 vCPUs (Intel Xeon).", "Together these used 5.3 vCPU-hours."]}}